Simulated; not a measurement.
{"formula": "HgZn2S3", "space_group": "Fdd2", "property": "relaxed structure and formation energy", "method": {"name": "r²SCAN", "program": "dft", "known_error": "On compounds other than oxides and halides in our tests, it missed measured formation enthalpies by 0.06 eV per atom and volumes by 1.6% on average. Its competing phases and elements may have used any of our builds. Put on one zero, their energies agreed within 0.13 meV per atom in nine of ten, but about one magnetic run in fifty ended in another state."}, "notes": ["A learned potential took the relaxation's first steps, and DFT finished it. No distortion of lower symmetry was looked for, except any that an order of spins or orbitals brings, so the crystal may be unstable against one.", "The values with spin–orbit coupling rest on a further run, with no atom moved. All the others leave it out.", "The hull is built from a list of measured and predicted phases of these elements, in the same method. Most of those were relaxed by a learned potential and then loosely by DFT, which in a few left the potential's cell as it was.", "A label such as Zn1 counts that element's sites, in the structure's order.", "The formation energy is relative to solid Hg, hcp Zn and orthorhombic S₈.", "Our list of phases has no other structure of this formula, so none was compared.", "The gap in r²SCAN is typically 20 to 30% too narrow, by our tests."], "structure": {"cell": {"a": 7.88, "b": 23.652, "c": 11.056}, "sites": [["Hg", "16b", 0.0033, 0.1707, 0], ["Zn", "8a", 0, 0, 0.4993], ["Zn", "8a", 0, 0, 0.9994], ["Zn", "16b", 0.0003, 0.165, 0.4996], ["S", "16b", 0.0012, 0.2584, 0.1338], ["S", "16b", 0.0161, 0.4207, 0.6224], ["S", "16b", 0.0174, 0.0824, 0.617]], "relaxed_in": "r²SCAN", "before_relaxation": {"source": "a calculated one from the Alexandria database", "space_group": "Fdd2", "cell": {"a": 7.961, "b": 23.892, "c": 11.185}, "sites": [["Hg", "16b", 0.0032, 0.1705, 0], ["Zn", "8a", 0, 0, 0.4992], ["Zn", "8a", 0, 0, 0.9994], ["Zn", "16b", 0.0004, 0.165, 0.4994], ["S", "16b", 0.0013, 0.2583, 0.1337], ["S", "16b", 0.0157, 0.4208, 0.6225], ["S", "16b", 0.0173, 0.0824, 0.6169]]}}, "values": {"formation_energy_eV_per_atom": -0.714, "energy_above_hull_meV_per_atom": 21, "cohesive_energy_eV_per_atom": 2.76, "band_gap_eV": 1.46, "gap_is_direct": true, "least_direct_gap_eV": 1.46, "density_g_per_cm3": 5.51, "volume_Å3_per_atom": 21.46, "magnetic_order": "none", "formation_energy_with_spin_orbit_eV_per_atom": -0.72, "band_gap_with_spin_orbit_eV": 1.45, "least_direct_gap_with_spin_orbit_eV": 1.45, "dimensions_of_bonding": 3, "is_polar": true, "nearest_neighbours_Å": {"Zn–S": 2.32, "Hg–S": 2.55}, "neighbours": {"Hg": "4 S (3 at 2.55 and 1 at 2.56 Å) [HgS₄ tetrahedron, angles 104 to 112°]", "Zn1, Zn2 and Zn3": "4 S at 2.32 to 2.36 Å [ZnS₄ tetrahedron, angles 104 to 115°]", "S1 and S3": "3 Zn at 2.34 to 2.36 Å and 1 Hg at 2.55 Å", "S2": "2 Zn at 2.32 Å and 2 Hg at 2.55 and 2.56 Å"}, "shortest_distances_of_other_pairs_Å": {"Hg–Zn": 3.86, "Zn–Zn": 3.89}, "lowest_mixture_of_other_formulas": [{"formula": "ZnS", "space_group": "F-43m", "share_of_atoms": 0.667, "formation_energy_eV_per_atom": -0.982, "structure_is_from": "the Materials Project"}, {"formula": "HgS", "space_group": "P3_221", "share_of_atoms": 0.333, "formation_energy_eV_per_atom": -0.24, "structure_is_from": "the Materials Project"}], "energy_above_that_mixture_meV_per_atom": 21}, "notes_on_the_results": {"notes": ["Through its 4 S, Hg shares corners with 2 Hg (Hg–S–Hg 104°) and 10 Zn. Through its 4 S, Zn1 shares corners with 4 Hg and 8 Zn (Zn–S–Zn 112 to 114°). Through its 4 S, Zn2 shares corners with 6 Hg and 6 Zn (Zn–S–Zn 113 to 116°). Through its 4 S, Zn3 shares corners with 5 Hg and 7 Zn (Zn–S–Zn 112 to 116°).", "No moments survive from a start with parallel spins.", "The band gap is direct, at Γ."]}, "run_times": {"relaxation_and_ground_state": ["The learned potential PET-MAD, first guess at the structure, which DFT may not use (24 atoms): 18 s on 4 vCPUs (Intel Xeon).", "r²SCAN single point, 2 runs (24 atoms): 11 s (15 k-points) and 41 s (25 k-points, spin-polarised) on 4 vCPUs.", "r²SCAN single point (24 atoms, 96 k-points): 30 s on 16 vCPUs (Intel Xeon).", "r²SCAN relaxation (24 atoms, 25 k-points, 4 steps): 48 s on 4 vCPUs (Intel Xeon Platinum 8259CL).", "r²SCAN single point with band energies, 2 runs (24 atoms, 25 k-points): 33 s (bands at 5 k-points) and 52 s (bands at 27 k-points) on 4 vCPUs (Intel Xeon).", "r²SCAN+SOC single point with band energies (24 atoms, 15 k-points, bands at 7 k-points): 20 s on 16 vCPUs (AMD EPYC).", "Together these used 27 vCPU-minutes."]}}